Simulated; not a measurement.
{"formula": "CsAu(SeO4)2", "space_group": "C2/m", "property": "Bader charges", "method": {"name": "r²SCAN, with Bader's analysis of the density", "program": "our DFT code", "known_error": "In our tests on over 100 crystals, our DFT code's and VASP's mean charges of an element differed by 0.01 e in the median, and by about 0.3 e at most, in perchlorates, where our DFT code's match a calculation with all the electrons."}, "notes": ["Sites are numbered by element in the order of the structure's list, and are given only where an element's atoms differ by 0.05 e or more.", "A Bader charge is not an oxidation state: in a salt it's usually smaller, and in an alloy it also counts how the atoms share the space.", "Our own script averages the atoms' charges, and gives any maximum of the density on a bond between two like atoms of a non-metal or metalloid to those atoms.", "The values leave out spin–orbit coupling.", "The remaining notes are on the crystal's structure and ground state.", "In our tests on compounds of Rh, Ir, Pd, Pt or Au with oxygen or a halogen, the gap in r²SCAN was typically 30 to 50% narrower than HSE06's, which may itself be too wide."], "structure": {"cell": {"a": 10.831, "b": 5.298, "c": 7.909, "beta": 115.32}, "sites": [["Cs", "2a", 0, 0, 0], ["Au", "2d", 0, 0.5, 0.5], ["Se", "4i", 0.1949, 0, 0.6446], ["O", "4i", 0.1758, 0, 0.4314], ["O", "4i", 0.3467, 0, 0.8111], ["O", "8j", 0.1124, 0.2482, 0.6918]], "relaxed_in": "r²SCAN", "starting_structure": "a calculated one, made by putting other elements into a structure from the Materials Project or the Crystallography Open Database and relaxing it with the learned potential PET-OMat"}, "values": {"mean_charges_e": {"Cs": 0.94, "Au": 1.34, "Se": 2.9, "O": -1.01}, "charges_of_unlike_sites_e": {"O1": -1.06, "O2": -1.05, "O3": -0.97}, "mean_basin_volumes_Å3": {"Cs": 36.3, "Au": 18.1, "Se": 8.2, "O": 16.0}}, "ground_state": {"method": "r²SCAN", "program": "our DFT code", "energy_above_hull_meV_per_atom": 0, "magnetic_order": "none"}, "notes_on_the_results": {"notes": ["The basins leave out 3% of the cell, where the density is under 0.001 electrons per bohr³."]}, "run_times": {"this_property": ["Our DFT code, r²SCAN single point with Bader charges (12 atoms, 192 k-points): 45 s on 4 vCPUs (Intel Xeon)."]}}